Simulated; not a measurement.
{"formula": "Rb3MgH5", "space_group": "I4/mcm", "property": "spin–orbit splittings at the band edges", "method": {"name": "r²SCAN with spin–orbit coupling", "program": "dft", "known_error": "In our tests on 11 semiconductors with no atom heavier than tellurium, r²SCAN's split-off energies were typically 5% under the measured ones (in Carrier and Wei, arXiv:cond-mat/0403409), while its gaps are usually too narrow, and its spin splittings have had only one test against measurement (Sakano et al., arXiv:1205.3005)."}, "notes": ["The bands, and so the gap, were made self-consistent with spin–orbit coupling, with no atom moved.", "The crystal has an inversion, which with time reversal keeps every level twofold, so no band's spins are split.", "Coordinates of k are in the reciprocal axes of the conventional cell.", "The remaining notes are on the crystal's structure and ground state.", "The gap in r²SCAN is typically 20 to 30% too narrow, by our tests."], "structure": {"cell": {"a": 7.886, "c": 12.295}, "sites": [["Rb", "4a", 0, 0, 0.25], ["Rb", "8h", 0.1795, 0.6795, 0], ["Mg", "4b", 0, 0.5, 0.25], ["H", "4c", 0, 0, 0], ["H", "16l", 0.1308, 0.6308, 0.3418]], "relaxed_in": "r²SCAN", "starting_structure": "a calculated one from the Materials Project"}, "values": {"r²SCAN_gap_without_the_coupling_eV": 3.46, "r²SCAN_gap_with_the_coupling_eV": 3.46, "valence_top_at": "Γ", "conduction_bottom_at": "near k = (0.31, 0.01, 0.01)", "valence_spin_splitting_meV": 0, "valence_spin_splitting_coefficient_α_eV_Å": 0, "conduction_spin_splitting_meV": 0, "conduction_spin_splitting_coefficient_α_eV_Å": 0}, "ground_state": {"method": "r²SCAN", "program": "dft", "energy_above_hull_meV_per_atom": 15, "magnetic_order": "none"}, "notes_on_the_results": {"notes": ["Without the coupling, neither edge is a threefold level that lies clear of the other bands, so no split-off energy is given.", "The remaining notes are on the crystal's structure and ground state.", "The crystal's relaxation began in space group P4/ncc with 36 atoms in the primitive cell, and ended within 0.03 Å of the higher symmetry of space group I4/mcm."]}, "run_times": {"this_property": ["r²SCAN+SOC single point with band energies (18 atoms, 3×3×3 k-mesh, with a search for the band edges over many further k-points): 10 s on 16 vCPUs (AMD EPYC)."]}}